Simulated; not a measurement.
{"material": "amorphous Ge₉Se₈₁S₁₀", "nominal_atomic_percent": {"Ge": 9.0, "S": 10.0, "Se": 81.0}, "how_its_cells_were_made": "A learned potential (a NEP) cooled 6 melts of about 100 atoms (starting temperature 1200 K) at 0.7 K/ps, under 0.3 GPa, and another, PET-MAD, annealed them. VASP, in r²SCAN+rVV10 without spin, then relaxed each glass's atoms and volume at 0 K. The melts were cooled under a load, which was chosen to bring six trial glasses near their measured densities. So fast a quench leaves more disorder than a real glass has, and the composition may really crystallise or unmix.", "cell": "Number 2 of 6. One cell's values scatter about the glass's.", "atoms_in_the_cell": {"Ge": 9, "S": 10, "Se": 81}, "structure": {"method": "A learned potential's quench, last relaxed in r²SCAN+rVV10 by our DFT code.", "cubic_cell_side_angstrom": 14.533, "positions_angstrom": {"Ge": [[7.22, 14.48, 2.03], [5.41, 12.45, 4.18], [3.17, 10.28, 2.71], [2.44, 4.06, 0.93], [12.74, 1.22, 5.49], [4.37, 10.13, 13.62], [1.53, 11.26, 9.83], [11.85, 9.0, 3.53], [0.33, 8.72, 2.22]], "S": [[4.14, 13.13, 5.91], [10.13, 8.73, 13.09], [2.4, 8.18, 2.82], [2.87, 10.87, 0.56], [2.01, 0.47, 1.1], [2.77, 5.84, 5.51], [10.88, 2.46, 5.11], [1.91, 3.26, 2.93], [1.31, 9.36, 8.67], [12.9, 2.72, 11.56]], "Se": [[12.4, 5.36, 6.95], [11.97, 10.03, 1.43], [3.0, 4.36, 7.22], [13.64, 6.8, 8.32], [9.01, 7.79, 11.36], [4.87, 7.08, 11.7], [13.59, 0.29, 3.47], [6.57, 9.41, 9.7], [3.11, 1.32, 2.81], [11.68, 4.49, 11.15], [6.3, 8.83, 14.08], [5.24, 0.75, 11.04], [9.99, 12.07, 10.29], [14.0, 4.5, 5.48], [0.14, 12.97, 8.95], [8.52, 11.85, 13.87], [3.25, 8.84, 11.91], [9.03, 13.42, 8.6], [11.7, 10.92, 9.16], [9.61, 7.54, 0.25], [4.99, 13.62, 2.16], [11.98, 1.96, 13.48], [6.3, 1.34, 7.02], [14.37, 10.02, 7.06], [12.18, 11.02, 4.85], [10.03, 7.79, 4.42], [3.65, 1.68, 9.44], [10.63, 9.03, 8.24], [5.74, 1.96, 4.87], [5.86, 13.48, 7.25], [13.25, 13.1, 14.17], [4.34, 5.22, 4.17], [14.51, 2.45, 6.5], [10.55, 0.63, 8.34], [7.63, 1.81, 3.47], [0.47, 4.83, 14.48], [8.75, 9.76, 4.58], [1.38, 6.9, 13.65], [1.89, 0.84, 10.71], [13.6, 7.43, 3.75], [11.28, 5.68, 0.21], [12.18, 14.02, 7.02], [8.22, 4.17, 0.11], [7.5, 0.52, 14.28], [12.42, 6.07, 12.8], [4.01, 5.15, 12.65], [7.61, 12.88, 4.95], [2.99, 1.86, 14.14], [14.16, 11.01, 2.46], [10.88, 7.41, 9.98], [11.49, 13.95, 2.9], [5.29, 10.11, 3.75], [8.68, 4.55, 9.42], [5.0, 12.37, 13.08], [7.23, 8.21, 7.84], [3.76, 12.09, 9.53], [4.42, 5.29, 0.51], [7.27, 10.53, 0.89], [7.33, 4.59, 7.51], [10.47, 1.33, 1.78], [11.4, 3.07, 3.06], [6.26, 6.65, 4.59], [0.7, 13.08, 12.93], [0.69, 12.17, 6.77], [0.35, 5.34, 9.71], [14.24, 8.32, 14.47], [8.57, 12.65, 2.72], [0.89, 10.86, 12.1], [1.34, 2.37, 12.45], [6.44, 2.63, 14.5], [11.6, 14.24, 12.95], [1.88, 11.9, 3.73], [7.42, 3.77, 11.21], [10.14, 10.95, 6.08], [5.78, 6.31, 7.83], [7.02, 11.93, 12.03], [7.35, 1.47, 10.54], [4.86, 10.47, 8.3], [2.57, 5.71, 9.08], [6.94, 6.86, 2.39], [8.5, 5.03, 2.27]]}}, "density": {"method": "The volume that VASP's r²SCAN+rVV10 gave after the learned potential's quench.", "known_error": "It was about 4% under the measured density in 32 chalcogenide glasses and films.", "g_per_cm3": 3.99}, "thermal_conductivity": {"method": "Calculated by the harmonic theory of Allen and Feldman, in r²SCAN+rVV10 without spin, by our plane-wave PAW DFT code. That relaxed the cell's atoms again at its volume, to 0.003 eV/Å, and found its force constants by perturbation theory, at 300 eV and Γ. They were interpolated to 4×4×4 wavevectors, with the long-ranged forces of the Born charges. A mode's diffusivity sums its couplings to the others by the heat flux, and we gave that sum's delta function a Gaussian's standard deviation of 0.39 meV, which is four spacings of the lower half of the modes. The modes have Bose–Einstein statistics, and the structure is frozen at every temperature. Anharmonicity, the long free paths of sound waves, any electrons' heat and a film's interfaces are left out.", "known_error": "It usually reads low, and it failed its check on changes. For about 35 chalcogenide glasses and films at room temperature, it gave a median of about 0.75 of the measured value, and 0.6 to 1.15 for eight in ten. Most bulk selenides read about 0.7, as did Ge₂Sb₂Te₅, the best-measured film, while one laboratory's films and two Te-rich glasses mostly read high. It followed the changes among bulk Ge–Ga–Se glasses, but among like tellurides it did worse than assuming none. Other temperatures are unchecked, and many such glasses soften or crystallise below 600 K.", "at_300_k_w_per_m_k": 0.121, "along_x_y_and_z_at_300_k_w_per_m_k": [0.123, 0.129, 0.111], "by_temperature_w_per_m_k": {"100 K": 0.112, "150 K": 0.117, "200 K": 0.119, "250 K": 0.121, "300 K": 0.121, "400 K": 0.122, "500 K": 0.122, "600 K": 0.122}}, "dielectric_response": {"method": "Perturbation theory in r²SCAN+rVV10 by our DFT code, on one shifted k-point, with the ions' part from the harmonic modes at Γ. One soft mode can dominate that part in a cell.", "known_error": "These weren't checked against measurements, and defect levels in a quenched cell's gap can inflate them. In 99 chalcogenide cells the electronic constant was a median 6% above that of a method in VASP, and the static one 9%.", "electronic_dielectric_constant": 6.78, "static_dielectric_constant": 9.35, "mean_born_charges_e": {"Ge": 2.31, "S": -0.82, "Se": -0.16}}, "run_times": ["r²SCAN+rVV10 relaxation, perturbation theory with a field and Allen–Feldman sums in our DFT code (100 atoms): 1,159 s on 16 vCPUs (AMD EPYC)."]}